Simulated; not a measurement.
{"formula": "C13H7Cl2FO2", "space_group": "P2_1", "property": "refractive index and optical absorption", "method": {"name": "r²SCAN+rVV10 by independent particles, moved to HSE06's gap, without excitons, local fields, phonons or spin–orbit coupling", "program": "dft", "known_error": "In our tests on three crystals of molecules or rare-gas atoms the refractive index was 6 to 9% too high, partly because their relaxed cells are denser than the measured ones."}, "notes": ["Local fields, which are strong in a molecule or a molecular ion, would lower the index most along its bonds, and can halve the birefringence, though they hardly changed a carbonate's.", "The onsets rest on HSE06's gap, which is too narrow in such crystals, and leave out excitons, which lower a real edge and so take back much of that error, or reverse it. In our two tests, that gap lay 0.3 and 0.4 eV above the measured edge of absorption.", "Coordinates of k are in the reciprocal axes of the conventional cell.", "The remaining notes are on the crystal's structure and ground state.", "In a crystal of molecules, the gap in r²SCAN+rVV10 was typically 35 to 45% narrower than by G₀W₀ in our tests."], "structure": {"cell": {"a": 12.045, "b": 3.777, "c": 12.661, "beta": 104.29}, "sites": [["C", "2a", 0.0591, 0, 0.2862], ["C", "2a", 0.1097, 0.665, 0.1284], ["C", "2a", 0.1349, 0.4736, 0.6063], ["C", "2a", 0.1364, 0.5505, 0.7137], ["C", "2a", 0.1397, 0.855, 0.226], ["C", "2a", 0.189, 0.5649, 0.0716], ["C", "2a", 0.2267, 0.5809, 0.5659], ["C", "2a", 0.2267, 0.7302, 0.7812], ["C", "2a", 0.2563, 0.9291, 0.2679], ["C", "2a", 0.3031, 0.6483, 0.116], ["C", "2a", 0.3179, 0.7573, 0.6339], ["C", "2a", 0.3194, 0.8335, 0.7414], ["C", "2a", 0.3384, 0.8271, 0.2147], ["H", "2a", 0.0651, 0.3269, 0.5547], ["H", "2a", 0.1612, 0.4186, -0.0038], ["H", "2a", 0.2271, 0.5216, 0.4825], ["H", "2a", 0.2243, 0.7907, 0.8642], ["H", "2a", 0.2812, 0.0739, 0.344], ["H", "2a", 0.3904, 0.9758, 0.793], ["H", "2a", 0.428, 0.887, 0.2487], ["O", "2a", 0.0516, 0.4254, 0.762], ["O", "2a", 0.089, 0.1784, 0.3674], ["Cl", "2a", 0.4036, 0.515, 0.0474], ["Cl", "2a", 0.432, 0.8909, 0.5816], ["F", "2a", -0.0011, 0.0643, 0.9139]], "relaxed_in": "r²SCAN+rVV10", "starting_structure": "a measured one from the Crystallography Open Database"}, "values": {"refractive_index_at_long_wavelengths": 1.81, "electronic_permittivity": 3.28, "refractive_index_at_589_nm": 1.87, "refractive_index_at_589_nm_by_polarisation": {"along b": 1.66, "at 39° from c": 1.84, "at 25° from a": 2.09}, "birefringence_at_long_wavelengths": 0.373, "birefringence_at_589_nm": 0.427, "abbe_number": 19, "onset_of_direct_absorption_at_1_per_μm_eV": 3.68, "onset_above_band_gap_eV": 0.0, "onset_of_direct_absorption_at_10_per_μm_eV": 4.23, "direct_absorption_at_589_nm_per_μm": 0, "efficiency_of_an_ideal_solar_cell_0.5_μm_thick_by_direct_absorption_percent": 0.6}, "ground_state": {"method": "r²SCAN+rVV10", "program": "dft", "energy_above_hull_meV_per_atom": 281, "magnetic_order": "none"}, "notes_on_the_results": {"notes": ["Every transition is moved up by 0.76 eV, which makes the least direct gap 3.68 eV, as in HSE06. That is also its band gap.", "The transition across r²SCAN+rVV10's least direct gap, at the zone-boundary point k = (0.5, 0, −0.5), is weak: its Kane energy 2|p|²/m is 0.05 eV, as a mean over polarisations. The first transition at that point whose mean Kane energy is 1 eV or more lies 0.81 eV higher.", "Some polarisation reaches 1 per μm at 3.68 eV, and at 4.59 eV all of them do, a spread of 0.91 eV. The first polarisation lies at 15° from a and the last at 33° from a, 48° apart. In between, the strongest absorption falls back to 0.18 per μm, at 4.34 eV.", "Up to 11 eV, the mean ε₂, smoothed by 0.1 eV, has peaks of 3.9 at 5.1 eV, 7.0 at 6.1 eV and 1.2 at 7.8 eV.", "The remaining notes are on the crystal's structure and ground state.", "Its volume ends 5% smaller than in the measured structure from which it began. The calculation leaves out thermal and zero-point expansion."]}, "run_times": {"this_property": ["HSE06 single point with band energies (50 atoms, 18 k-points, bands at 6 k-points): 67 s on 16 vCPUs (Intel Xeon).", "r²SCAN+rVV10 single point with independent-particle optics (50 atoms, 36 k-points, 221 bands, k·p interpolation between the k-points): 37 s on 16 vCPUs (AMD EPYC).", "r²SCAN+rVV10 single point with independent-particle optics (50 atoms, 36 k-points, 1 k-point for the optics, 73 empty bands): 44 s on 16 vCPUs (Intel Xeon).", "Together these used 39 vCPU-minutes."]}}